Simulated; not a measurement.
{"formula": "YAu4In", "space_group": "Cmmm", "property": "band gap", "method": {"name": "HSE06, without phonons or spin–orbit coupling", "program": "dft", "known_error": "In our tests HSE06 closed several narrow gaps, of up to 0.3 eV, and an optical one of 0.75 eV. A zero can also be false where the real crystal has a lower symmetry."}, "values": {"band_gap_eV": 0.0, "band_gap_with_spin_orbit_eV": null}, "structure": {"cell": {"a": 5.116, "b": 9.091, "c": 5.098}, "sites": [["Y", "2a", 0, 0, 0], ["Au", "4i", 0, 0.3333, 0], ["Au", "4j", 0, 0.1709, 0.5], ["In", "2c", 0.5, 0, 0.5]], "relaxed_in": "r²SCAN", "starting_structure": "a calculated one from the Alexandria database"}, "ground_state": {"method": "r²SCAN", "program": "dft", "energy_above_hull_meV_per_atom": 33, "band_gap_eV": 0.0, "band_gap_with_spin_orbit_eV": 0.0, "magnetic_order": "none"}, "notes_on_the_results": {"notes": ["HSE06 with spin–orbit coupling wasn't run, since so plain a metal would have no gap with it either."]}, "run_times": {"this_property": ["HSE06 single point with band energies (6 atoms, 162 k-points, bands at 9 k-points): 19 s on 16 vCPUs (AMD EPYC)."]}}